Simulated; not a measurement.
{"formula": "BaAl2O4", "space_group": "P2_12_12_1", "property": "surface energy and band edges", "of": {"face": "(0 0 1)", "terminations": ["Ba2O2, with Al2O3 at 1.57 Å beneath it as cut", "Al2O3, with Al2O3 at 1.39 Å beneath it as cut"]}, "method": {"name": "r²SCAN on a slab, with HSE06 for the band edges that are marked so", "program": "dft", "known_error": "In our tests on ten faces, ionisation energies were on average 0.4 eV off in HSE06 and 0.8 in r²SCAN, and up to 1.1 and 1.7 too low (MgO), and seven faces' affinities 0.3 and 0.4 eV off on average, and up to 0.9 and 1.2; the surface energy is untested."}, "notes": ["The band edges are the crystal's own, and leave out the face's states in the gap, which either side may hold.", "The cut breaks 15.2 Ba–O (2.74 to 3.35 Å) and 4.3 Al–O (1.75 Å) bonds per nm², for the two new faces together.", "The slab's two sides differ, so its energy and stress are their means, and any pair of numbers is in the order of the terminations.", "The slab is bare and stoichiometric. A learned potential (PET-OMat) chose its cut and starting positions, from which r²SCAN relaxed it, with its middle held. A reconstruction may have been missed.", "The remaining notes are on the crystal's structure and ground state.", "The gap in r²SCAN is typically 20 to 30% too narrow, by our tests."], "caution": "Some of these results are doubtful; see the notes after them.", "values": {"mean_surface_energy_J_per_m2": 1.35, "ionisation_energy_eV": [5.06, 6.95], "electron_affinity_eV": [0.37, 2.25], "ionisation_energy_hse06_eV": [5.8, 7.72], "electron_affinity_hse06_eV": [0.06, 1.97], "filled_surface_states_above_valence_top_eV": 0.89, "empty_surface_states_below_conduction_bottom_eV": 0.33, "mean_tensile_surface_stress_averaged_over_directions_N_per_m": 0.4, "outer_atoms_move_out_from_slab_middle_A": [{"Ba": {"least": -0.32, "greatest": -0.15}, "O": -0.08}, {"O": 0.02, "Al": -0.27}]}, "structure": {"cell": {"a": 5.226, "b": 8.827, "c": 9.04}, "sites": [["Ba", "4a", 0.0042, 0.004, 0.2523], ["Al", "4a", 0.0122, 0.3086, 0.9183], ["Al", "4a", 0.0154, 0.6993, 0.9166], ["O", "4a", 0.0705, 0.5038, 0.9209], ["O", "4a", 0.1416, 0.7634, 0.7482], ["O", "4a", 0.1826, 0.7734, 0.069], ["O", "4a", 0.1855, 0.775, 0.429]], "relaxed_in": "r²SCAN", "starting_structure": "a guess, made by putting other elements into another crystal's structure, and relaxing or resizing it with learned potentials", "slab": {"atoms": 84, "thickness_A": 27.1, "surface_cell": {"a": 5.23, "b": 8.83, "gamma": 90.0}}}, "ground_state": {"method": "r²SCAN", "program": "dft", "energy_above_hull_meV_per_atom": 0, "magnetic_order": "none"}, "notes_on_the_results": {"notes": ["The lowest of the face's empty states lies only 0.70 eV under the lower of the two vacuum levels. If it's on that side, it may reach well outside the face.", "The remaining notes are on the crystal's structure and ground state.", "The crystal's relaxation began in space group P2_1 with 28 atoms in the primitive cell, and ended within 0.03 Å of the higher symmetry of space group P2_12_12_1."]}, "run_times": {"this_property": ["The learned potential PET-OMat, first guess at the structure, which DFT may not use (28 atoms): 13 s on 4 vCPUs (AMD EPYC).", "The learned potential PET-OMat, screening and relaxations of candidate slabs, 4 runs: from 3.5 min (at most 128 atoms, 1 face) to 15 min (at most 128 atoms, 13 faces) on 16 vCPUs (AMD EPYC), summing to 28 min.", "r²SCAN single point, 20 runs (cell with vacuum): from 14 s (56 atoms, 6 k-points) to 76 s (140 atoms, 6 k-points) on 16 vCPUs, summing to 13 min.", "r²SCAN single point, 3 runs (28 atoms, 36 k-points): 26 to 37 s each on 4 vCPUs (AMD EPYC), summing to 91 s.", "r²SCAN relaxation in a fixed cell, 10 runs (cell with vacuum): from 30 s (56 atoms, 8 k-points, 6 steps) to 2.0 min (140 atoms, 4 k-points, 9 steps) on 16 vCPUs (AMD EPYC), summing to 10 min.", "r²SCAN single point with band energies, 5 runs (cell with vacuum): from 96 s (84 atoms, 12 k-points, bands at 22 k-points) to 3.7 min (140 atoms, 6 k-points, bands at 17 k-points) on 16 vCPUs, summing to 13 min.", "r²SCAN single point with band energies, 2 runs (28 atoms, bands at 1 k-point): 16 s (12 k-points) and 19 s (16 k-points) on 4 vCPUs (AMD EPYC).", "HSE06 single point with band energies (28 atoms, 12 k-points, bands at 2 k-points): 23 s on 16 vCPUs (AMD EPYC).", "HSE06 single point, 5 runs (cell with vacuum): from 70 s (56 atoms, 6 k-points) to 99 s (84 atoms, 4 k-points) on 16 vCPUs (AMD EPYC), summing to 6.8 min.", "Together these used 19 vCPU-hours.", "These runs were for 5 cuts of its faces together."]}}